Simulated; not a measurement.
{"formula": "RaZrV2O8", "space_group": "P-3m1", "property": "relaxed structure and formation energy", "method": {"name": "r²SCAN", "program": "dft", "known_error": "On oxides and halides in our tests, it missed measured formation enthalpies by 0.07 eV per atom and volumes by 1% on average."}, "notes": ["DFT took every step of the relaxation. No distortion of lower symmetry was looked for, except any that an order of spins or orbitals brings, so the crystal may be unstable against one.", "The values with spin–orbit coupling rest on a further run, with no atom moved. All the others leave it out.", "The hull is built from a list of measured and predicted phases of these elements, in the same method. Most of those were relaxed by a learned potential and then loosely by DFT, which in a few left the potential's cell as it was.", "In our tests the cohesive energies of 22 transition metals missed by 0.4 eV per atom on average, and a compound carries its elements' errors in proportion.", "A label such as O1 counts that element's sites, in the structure's order.", "The formation energy is relative to bcc Ra, ω-Zr (lower in r²SCAN than its usual form), bcc V and O₂ molecules.", "Our list of phases has no other structure of this formula, so none was compared.", "Nearly all the compounds of Ra from which the hull is built are copies of like elements' compounds, so a missing competing phase is likelier than usual.", "Radium has no stable isotope, so this crystal is radioactive.", "In our tests on thirteen oxides of pentavalent V, the gap in r²SCAN was from 13% narrower than the measured one to 30% wider, and more often wider."], "values": {"formation_energy_eV_per_atom": -3.068, "energy_above_hull_meV_per_atom": 0, "cohesive_energy_eV_per_atom": 6.34, "band_gap_eV": 3.44, "gap_is_direct": true, "least_direct_gap_eV": 3.44, "density_g_per_cm3": 4.38, "volume_Å3_per_atom": 17.28, "magnetic_order": "none", "formation_energy_with_spin_orbit_eV_per_atom": -3.067, "band_gap_with_spin_orbit_eV": 3.43, "least_direct_gap_with_spin_orbit_eV": 3.43, "dimensions_of_bonding": 3, "is_polar": false, "nearest_neighbours_Å": {"V–O": 1.65, "Zr–O": 2.08, "Ra–O": 2.94}, "neighbours": {"Ra": "12 O (6 at 2.94 and 6 at 3.27 Å)", "Zr": "6 O at 2.08 Å [ZrO₆ octahedron, angles 85 to 95°]", "V": "4 O (1 at 1.65 and 3 at 1.73 Å) [VO₄ tetrahedron]", "O1": "1 V at 1.65 Å and 3 Ra at 3.27 Å", "O2": "1 V at 1.73 Å, 1 Zr at 2.08 Å (V–O–Zr 159°) and 1 Ra at 2.94 Å"}, "shortest_distances_of_other_pairs_Å": {"Zr–V": 3.74, "Ra–Zr": 3.76, "Ra–V": 3.78}, "lowest_mixture_of_other_formulas": [{"formula": "Ra3V4O13", "space_group": "C2/c", "share_of_atoms": 0.556, "formation_energy_eV_per_atom": -2.92, "structure_is_by_analogy": true}, {"formula": "ZrV2O7", "space_group": "Pa-3", "share_of_atoms": 0.278, "formation_energy_eV_per_atom": -2.892, "structure_is_from": "the Materials Project"}, {"formula": "ZrO2", "space_group": "P2_1/c", "share_of_atoms": 0.167, "formation_energy_eV_per_atom": -3.742, "structure_is_from": "the Materials Project"}], "energy_above_that_mixture_meV_per_atom": -19}, "structure": {"cell": {"a": 5.641, "c": 7.527}, "sites": [["Ra", "1a", 0, 0, 0], ["Zr", "1b", 0, 0, 0.5], ["V", "2d", "1/3", "2/3", 0.2552], ["O", "2d", "1/3", "2/3", 0.0365], ["O", "6i", 0.1653, 0.8347, 0.3261]], "relaxed_in": "r²SCAN", "before_relaxation": {"source": "a guess, made by putting other elements into another crystal's structure, with its cell estimated from like compounds, by learned potentials and a fit to DFT's volumes", "space_group": "P-3m1", "cell": {"a": 5.678, "c": 7.462}, "sites": [["Ra", "1a", 0, 0, 0], ["Zr", "1b", 0, 0, 0.5], ["V", "2d", "1/3", "2/3", 0.2457], ["O", "2d", "1/3", "2/3", 0.0196], ["O", "6i", 0.1644, 0.8356, 0.3198]]}}, "notes_on_the_results": {"notes": ["Through its 12 O, Ra shares faces with 2 Zr, and edges with 6 Ra and 6 V. Through its 6 O, Zr shares faces with 2 Ra, and corners with 6 V. Through its 4 O, V shares edges with 3 Ra, and corners with 3 Zr.", "The relaxed crystal is itself among the listed phases, one built by analogy with a form of BaZrV₂O₈.", "No moments survive from a start with parallel spins.", "The band gap is direct, at Γ."]}, "run_times": {"relaxation_and_ground_state": ["r²SCAN single point, 3 runs (12 atoms): from 5 s (36 k-points) to 14 s (48 k-points, spin-polarised) on 4 vCPUs (AMD EPYC), summing to 27 s.", "r²SCAN relaxation (12 atoms, 48 k-points, 6 steps): 23 s on 4 vCPUs (AMD EPYC).", "r²SCAN single point with band energies, 2 runs (12 atoms, 48 k-points): 5 s (bands at 7 k-points) and 9 s (bands at 38 k-points) on 4 vCPUs (AMD EPYC).", "r²SCAN+SOC single point with band energies (12 atoms, 36 k-points, bands at 9 k-points): 10 s on 16 vCPUs (AMD EPYC).", "Together these used 6.9 vCPU-minutes."]}}